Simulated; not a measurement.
{"title": "HF breaking the Si–O back bond of (*O)₂SiF₂, with a second HF as the proton's relay, on α-cristobalite SiO₂(101) with 4.9 NH₂ per nm² (after 1 HF)", "sort": "cleavage of a back bond", "process": "chemical etching, by neutral molecules or atoms in a vacuum, with no ions, light or solvent", "equation": "(*O)₂SiF₂ + HF(g) + HF(g) → (*O)SiF₃ + *OH + HF(g)", "notation": "A star marks an atom that is bound to the rest of the solid, a dot a dangling bond, and (g) one molecule or atom in the gas.", "surface": "α-cristobalite SiO₂(101) with 4.9 NH₂ per nm². On the reacting Si atom, F took the place of NH₂. The surface had already been through (*O)₃SiF + HF(g) → (*O)₂SiF₂ + *OH. Each earlier step gave the lowest such product that a search found, whatever its barrier.", "molecules": ["HF, hydrogen fluoride"], "series": [{"series": "A molecule breaks one of a surface atom's bonds (the etchant: HF; the surface: α-cristobalite SiO₂(101) with 4.9 NH₂ per nm²; the site: 1; the bond: to *O (a back bond); the atom's end groups: F₂; the atom's bonds to the solid: 2; the earlier steps: 1 × HF)", "what_changes": "the proton's relay", "here": "HF"}, {"series": "A molecule breaks one of a surface atom's bonds (the etchant: HF; the proton's relay: HF; the atom's end groups: F₂; the atom's bonds to the solid: 2; the earlier steps: 1 × HF; the kind of bond: one to the solid)", "what_changes": "the surface and its site, and where an atom has unlike bonds the one that breaks", "here": "α-cristobalite SiO₂(101) with 4.9 NH₂ per nm²; site 1; (*O)₂SiF₂; bond to *O (a back bond)"}, {"series": "A molecule breaks one of a surface atom's bonds (the etchant: HF; the proton's relay: HF; the surface: α-cristobalite SiO₂(101) with 4.9 NH₂ per nm²; the site: 1; the atom's end groups at first: F; the kind of bond: one to the solid; the earlier steps' gas: HF)", "what_changes": "the number of earlier steps on that atom", "here": "1, (*O)₂SiF₂, bond to *O (a back bond)"}], "method": {"slab": "The slab was cut from the bulk crystal, with two sheets of tetrahedra. Its lowest layers are held at the bulk's places, and their cut bonds are capped with H. Its top was annealed with the learned potential PET-MAD-S 1.6, and r²SCAN+rVV10 then chose among several forms. For this record DFT relaxed all but the 40 held atoms of the slab's 120 (Si₃₂N₇H₂₃O₅₆F₂), in a periodic cell of 12.86 by 12.86 Å at 99° (1.63 nm²) that is 25 Å high. The cell's sides and the held atoms' places were set beforehand, with our DFT code, another plane-wave PAW code.", "dft": "Plane-wave PAW DFT in VASP 6.6.1, with a cutoff of 500 eV, the Γ point alone, Gaussian smearing of 0.01 eV and a dipole correction. Each gas is one molecule in a box, at the same cutoff. The PAW datasets are VASP's F_GW_new, H_GW, N_GW_new, O_GW_new and Si, whose projectors are applied in real space on slabs. Structures were converged on r²SCAN+rVV10's own forces, to 0.03 eV/Å unless a doubt says otherwise, by our optimiser, in which a learned potential only chooses the next point. Each energy is then a single point from a fresh start, with its total moment held at a whole number. Where a closed shell on a slab had orbitals that polarise easily, or a narrow gap, a start with opposed moments was tried too, and a triplet if that won, if the gap was narrow or, in r²SCAN+rVV10, if one atom had filled and empty levels close together. A molecule with a small gap was tried at other total moments. Other methods began from r²SCAN+rVV10's moments, and on a slab kept an open shell's total. The lowest state is given, and that search can miss a lower one. The values in HSE06-D3(BJ), rev-vdW-DF2 and RPBE are such single points on r²SCAN+rVV10's structures, and not those methods' own minima or saddles. RPBE has no dispersion term, so can put a state that dispersion binds, as it does a large adsorbed molecule, far too high. Short launches in RPBE start each run, seed its spins, and print the charges of r²SCAN+rVV10's orbitals, which they then hold still. Their energies and forces, of which VASP can warn, aren't used. HSE06's exact exchange is on VASP's coarser grid (PRECFOCK = Fast), which by an estimate puts about 1% of such cases off by 0.02 to 0.05 eV, or over 10% of a small value.", "search": "Paths were searched with the potential PET-MAD (PET-MAD-S 1.6, learned from r²SCAN without spin), with D3(BJ) added. From 2 choices of reacting atoms it relaxed 179 poses with the bonds half made, tried to climb from 26 of them to saddles, and drove the bonds from 16 other starts, and found 30 paths, repeats included. 5 of the lowest paths were then tried in DFT. Each saddle has a negative curvature in DFT, and was followed down on both sides. A lower path, or another reaction altogether, may exist. Any barrier between the gas and the path's start wasn't searched for in DFT. Beside those counts, a second search from 40 new starts, with another learned potential, offered DFT one further path. The lowest product was also sought by a second search, from new starts. Adsorbed forms were then sought again, by 356 relaxations on PET-MAD, this time also keeping those in which a proton passes to a base. Some began on the nearby NH₂ groups, which was only tried for hydrogen halides. DFT relaxed 3 of the new forms, which gave the adsorbed complex. ", "zero_point_terms": "They are harmonic, from the vibrations of 14 atoms at and around the reacting bonds, with all the others held. DFT's are from central differences of 0.03 Å, which soften the turning of an X–H, so that a free H₂'s or HF's reads up to about 200i cm⁻¹. "}, "known_errors": ["Where 17 saddles from the same search were set against experiments, mostly for small molecules on silicon and metals, r²SCAN+rVV10's energy from the gas was off by 0.38 eV on average (70% of their mean size), and too low in 16. Against seven measured activation energies of eliminations from silanes, halodisilanes and germanes in the gas, r²SCAN+rVV10 with zero-point terms was off by 0.18 eV on average (8%), and missed our mark on the changes between like reactions (0.28 eV off, or about 100% of their mean size). On those molecules ωB97M-V (7%) and CCSD(T) (5%) met our marks. The highest step of one atom's removal didn't predict the measured activation energies of eight whole etches of Si and SiO₂, and missed our mark. Three of those, all by halogens or their atoms, had a stage for which no path to a stable product was found, and the other five were off by 0.8 eV on average (about 80%). These checks, and any counts of repeated searches, are from calculations in our DFT code, another code. The quickest 26 of 28 steps that were searched afresh in both codes had the same sort of outcome, though in one a search found only a part of the path. Their r²SCAN+rVV10 barriers and other energies differed by a mean 0.018 eV (under 2%), and by at most 0.05 eV but for two reaction energies (0.13 and 0.28 eV), whose searches probably found different products. The other 2 weren't compared.", "In a random 44 steps with a whole barrier, a harder search from another seed moved that by a mean 0.04 eV (3%), and lowered no highest saddle by over 0.05 eV, but in two it found only a barrier 0.3 or 0.5 eV (5 or 48%) higher. Of eight with a partial or stray path, it lowered one by 1.05 eV (75% of those barriers' mean). Of 11 with no barrier, it gave a saddle in one. ", "Energies are electronic ones, extrapolated to no smearing, with no zero-point, thermal or entropy terms and no spin–orbit coupling. They hold for this slab and coverage, and the slab's size wasn't varied for this case.", "A lower adsorbed form may still lie nearby. ", "A surface that earlier steps prepared may not be in its lowest form. "], "doubts": ["Some of these results are doubtful; see the notes after them."], "reacting_bonds": {"mechanism_searched": "The reacting Si atom gains F, and the O atom from which it parts gains H. The proton goes by way of a second HF, which takes it and gives up one of its own.", "site_and_mechanism": "by a relay", "bonds_to_form": ["Si81–F121", "F123–H122", "O78–H124"], "bonds_to_break": ["F121–H122", "F123–H124", "Si81–O78"]}, "outcome": "4 saddles were found on the path. The step's largest rise is from the adsorbed complex to the products apart. On the way other bonds change, and later change back (in intermediate 1, N109–H124 formed; in intermediate 3, Si74–F121 formed). A proton is held on the way by the surface's own N, so the surface helps this path as a base or a relay would. The relay gives its proton to a neighbouring NH₂, which delivers it at the highest saddle, without the relay. The F first binds to a neighbouring Si, and moves over from there. ", "values": [{"quantity": "barrier", "definition": "The energy of saddle 4 less that of the adsorbed complex. It's the path's largest rise from a minimum to a later saddle. The path itself starts 0.40 eV above the latter, and no barrier between those two was calculated. Each method takes its own largest such value, among the sound states that it calculated, so in RPBE it's from the adsorbed complex to saddle 3.", "eV": {"r²SCAN+rVV10": 1.11, "HSE06-D3(BJ)": 1.19, "rev-vdW-DF2": 1.1, "RPBE": 1.29}, "agreement": "The slab's 3 methods with dispersion span 0.09 eV, or 8% of r²SCAN+rVV10's value.", "zero_point_term_to_add_eV": {"r²SCAN+rVV10": 0.0}}, {"quantity": "saddle's energy from the gas", "definition": "The energy of saddle 4 less that of the reactants apart. It's negative where the saddle lies below the gas's level. Each method takes its own largest such value, among the sound states that it calculated, so in RPBE it's from the reactants apart to saddle 3.", "eV": {"r²SCAN+rVV10": -0.39, "HSE06-D3(BJ)": -0.16, "rev-vdW-DF2": -0.26, "RPBE": 0.51}, "agreement": "The slab's 3 methods with dispersion agree on the sign, and span 0.23 eV, or 59% of r²SCAN+rVV10's value. RPBE, without dispersion, has the opposite sign to r²SCAN+rVV10.", "zero_point_term_to_add_eV": {"r²SCAN+rVV10": 0.13}}, {"quantity": "reverse barrier, with further reactions", "definition": "The energy of saddle 3 less that of intermediate 5. It's the largest such rise on the way back from the path's end. It isn't that of the equation as written, since other bonds have changed too (in intermediate 5, N109–H124 formed).", "eV": {"r²SCAN+rVV10": 0.6, "HSE06-D3(BJ)": 0.69, "rev-vdW-DF2": 0.58, "RPBE": 0.78}, "agreement": "The slab's 3 methods with dispersion span 0.11 eV, or 18% of r²SCAN+rVV10's value.", "zero_point_term_to_add_eV": {"r²SCAN+rVV10": -0.02}}, {"quantity": "largest rise"}, {"quantity": "adsorption energy", "definition": "The energy of the adsorbed complex less that of the reactants apart. It's negative where the gas binds, before it reacts. Only places near the reacting sites were searched.", "eV": {"r²SCAN+rVV10": -1.5, "HSE06-D3(BJ)": -1.35, "rev-vdW-DF2": -1.36, "RPBE": -0.78}, "agreement": "The slab's 3 methods with dispersion agree on the sign, and span 0.15 eV, or 10% of r²SCAN+rVV10's value. RPBE, without dispersion, has the same sign as r²SCAN+rVV10.", "zero_point_term_to_add_eV": {"r²SCAN+rVV10": 0.13}}, {"quantity": "reaction energy", "definition": "The energy of the products apart less that of the reactants apart. It's negative where the step releases energy. The surface after was relaxed from this path's end, and may not be in its lowest form.", "eV": {"r²SCAN+rVV10": -0.11, "HSE06-D3(BJ)": -0.01, "rev-vdW-DF2": -0.01, "RPBE": 0.11}, "agreement": "The slab's 3 methods with dispersion agree on the sign, and span 0.10 eV, or 91% of r²SCAN+rVV10's value. RPBE, without dispersion, has the opposite sign to r²SCAN+rVV10.", "zero_point_term_to_add_eV": {"r²SCAN+rVV10": 0.1}}, {"quantity": "reaction energy to the lowest product found", "definition": "The same equation's energy, to the lowest product of a separate search over sites and conformers, which a learned potential proposed and DFT relaxed. No path to that product is given. This case's series take this value. Its route or site: by a relay. In it O78 is bonded to H124 and Si54; Si81 is bonded to F119, F121, F118 and O85; F121 is bonded to Si81; H124 is bonded to O78.", "eV": {"r²SCAN+rVV10": -0.5, "HSE06-D3(BJ)": -0.4, "rev-vdW-DF2": -0.44, "RPBE": -0.26}, "agreement": "The slab's 3 methods with dispersion agree on the sign, and span 0.10 eV, or 20% of r²SCAN+rVV10's value. RPBE, without dispersion, has the same sign as r²SCAN+rVV10."}, {"quantity": "reaction energy before anything leaves"}, {"quantity": "desorption energy of what leaves"}], "rate_constants": {"about": "log₁₀ of rates in s⁻¹ over one saddle at one site, by harmonic transition-state theory. Each takes its method's energies, and r²SCAN+rVV10's quantum vibrations of the atoms that the zero-point terms cover, with those under 50 cm⁻¹ raised to that. The spread is that of the methods with dispersion. It isn't the whole error, since tunnelling, other paths, anharmonic motion and the other atoms' entropy are left out. None is given where a barrier is too low for the theory, or from a molecule that the method binds by under 3kT. They haven't been checked against measurements, and aren't rates of growth or etching.", "tables": [{"of": "From the adsorbed complex over saddle 4. The molecule can desorb instead, so this doesn't rank gases by how readily they react. The products lie above this saddle, so the whole step can be far slower. In RPBE another of the path's rises is larger, so there the step can be slower than this.", "rates": [{"celsius": 25, "log10_per_second": {"r²SCAN+rVV10": -6.4, "HSE06-D3(BJ)": -7.8, "rev-vdW-DF2": -6.3, "RPBE": -8.7}, "spread_in_decades": 1.5}, {"celsius": 250, "log10_per_second": {"r²SCAN+rVV10": 1.6, "HSE06-D3(BJ)": 0.8, "rev-vdW-DF2": 1.6, "RPBE": 0.3}, "spread_in_decades": 0.8}, {"celsius": 600, "log10_per_second": {"r²SCAN+rVV10": 5.8, "HSE06-D3(BJ)": 5.4, "rev-vdW-DF2": 5.9, "RPBE": 5.0}, "spread_in_decades": 0.5}]}]}, "notes": ["Where two minima follow each other on the path, the saddle between them wasn't located. They can differ in conformation or in bonding.", "No saddle was located between intermediate 1 and intermediate 2. But a chain of 25 DFT points joins them, in steps of at most 0.45 Å for an atom and 0.15 Å for a bond, and in r²SCAN+rVV10 its top lies at -0.71 eV, against -0.39 eV for saddle 4.", "No saddle was located between intermediate 4 and intermediate 5. But a chain of 21 DFT points joins them, in steps of at most 0.45 Å for an atom and 0.15 Å for a bond, and in r²SCAN+rVV10 its top lies at -0.79 eV, against -0.39 eV for saddle 4."], "states": {"about": "All of these are r²SCAN+rVV10's, unless a key names another method. An atom's number is its place in the cell, and a bonded neighbour is any atom within about 1.3 times the sum of the covalent radii, which at a saddle can be a mere contact. Energies count from the surface before the step, with any arriving gas far away. An imaginary wavenumber is from DFT's curvature along a direction that the optimiser's model gave, so its size is roughly a lower limit. Stiff vibrations are the harmonic ones above 1300 cm⁻¹, of the atoms around the reacting bonds alone. A slab's gap and edges are those of the whole thin slab at its k-points, surface states and underside included, so they aren't the material's own. Where a molecule has no bound empty level, its LUMO is a state of its box. The dipole is the whole cell's, and is positive where its positive end is on top. Bader's charges are from VASP's smooth valence density, in basins that critic2 found, and in tests lay up to 0.23 e from those of our DFT code (about 6% of Si's, and 10% of H's). Bader's charges are left out where their basins were doubtful, and on a slab with covalent bonds between like atoms, where their signs can mislead. Hirshfeld's are on another scale, and are usually several times smaller. ", "in_order": [{"state": "the surface before the step", "is": "a minimum", "lengths_Å": {"Si81–O78": 1.59}, "stiff_vibrations_per_cm": [1550, 3483, 3615, 3644], "bonded_neighbours_Å": {"O78": "Si81 1.59, Si54 1.62", "Si81": "F119 1.58, F118 1.59, O78 1.59, O85 1.59"}, "bader_charges_e": {"O78": -1.64, "Si81": 3.28}, "hirshfeld_charges_e": {"O78": -0.29, "Si81": 0.61}, "gap_eV": {"r²SCAN+rVV10": 5.37, "HSE06-D3(BJ)": 6.05}, "band_edges_from_the_vacuum_eV": {"r²SCAN+rVV10": {"highest_filled": -6.1, "lowest_empty": -0.73}, "HSE06-D3(BJ)": {"highest_filled": -6.88, "lowest_empty": -0.83}}, "dipole_e_Å": 0.83, "angles_deg": {"Si81–O78–Si54": 170}}, {"state": "the first arriving gas", "is": "a molecule of HF", "lengths_Å": {"F121–H122": 0.92}, "stiff_vibrations_per_cm": [4055], "bonded_neighbours_Å": {"F121": "H122 0.92", "H122": "F121 0.92"}, "bader_charges_e": {"F121": -0.77, "H122": 0.77}, "hirshfeld_charges_e": {"F121": -0.22, "H122": 0.22}, "homo_lumo_gap_eV": {"r²SCAN+rVV10": 9.72, "HSE06-D3(BJ)": 10.73}}, {"state": "the second arriving gas", "is": "a molecule of HF", "lengths_Å": {"F123–H124": 0.92}, "stiff_vibrations_per_cm": [4055], "bonded_neighbours_Å": {"F123": "H124 0.92", "H124": "F123 0.92"}, "bader_charges_e": {"F123": -0.77, "H124": 0.77}, "hirshfeld_charges_e": {"F123": -0.22, "H124": 0.22}, "homo_lumo_gap_eV": {"r²SCAN+rVV10": 9.72, "HSE06-D3(BJ)": 10.73}}, {"state": "the adsorbed complex", "is": "a minimum off the path, the lowest that was found with the gas whole, which may lie at another site", "energy_eV": -1.5, "lengths_Å": {"F123–H122": 2.96, "F121–H122": 1.0, "F123–H124": 1.02, "H124–N110": 1.48, "H122–N99": 1.55}, "stiff_vibrations_per_cm": [1556, 2220, 2585, 3489, 3606, 3651], "bonded_neighbours_Å": {"N99": "H107 1.02, H103 1.02, Si75 1.73", "N110": "H116 1.02, H113 1.02, Si83 1.74", "F121": "H122 1.00", "H122": "F121 1.00", "F123": "H124 1.02", "H124": "F123 1.02"}, "bader_charges_e": {"N99": -1.67, "N110": -1.64, "F121": -0.81, "H122": 0.71, "F123": -0.81, "H124": 0.7, "sum over the atoms from the gas": -0.2}, "hirshfeld_charges_e": {"N99": -0.24, "N110": -0.23, "F121": -0.23, "H122": 0.11, "F123": -0.22, "H124": 0.1}, "gap_eV": {"r²SCAN+rVV10": 5.37, "HSE06-D3(BJ)": 6.13}, "dipole_e_Å": 0.41}, {"state": "the path's start", "is": "a minimum", "energy_eV": -1.1, "lengths_Å": {"Si81–F121": 4.08, "F123–H122": 2.54, "O78–H124": 3.05, "F121–H122": 0.94, "F123–H124": 1.02, "Si81–O78": 1.59}}, {"state": "saddle 1", "is": "a saddle", "energy_eV": -0.92, "lengths_Å": {"Si81–F121": 3.49, "F123–H122": 1.66, "O78–H124": 2.97, "F121–H122": 0.95, "F123–H124": 1.12, "Si81–O78": 1.6}, "angles_deg": {"H122–F121–Si81": 48, "O78–Si81–F121": 76, "F121–H122–F123": 160, "H124–F123–H122": 147, "F123–H124–O78": 77, "Si81–O78–H124": 89}, "stiff_vibrations_per_cm": [1406, 1446, 1593, 3278, 3450, 3493, 3644], "bonded_neighbours_Å": {"O78": "Si81 1.60, Si54 1.62", "Si81": "F119 1.57, F118 1.59, O85 1.59, O78 1.60", "F121": "H122 0.95", "H122": "F121 0.95", "F123": "H124 1.12", "H124": "F123 1.12, N109 1.32"}, "bader_charges_e": {"O78": -1.63, "Si81": 3.28, "F121": -0.82, "H122": 0.79, "F123": -0.8, "H124": 0.65}, "hirshfeld_charges_e": {"O78": -0.29, "Si81": 0.6, "F121": -0.17, "H122": 0.14, "F123": -0.23, "H124": 0.1}, "gap_eV": {"r²SCAN+rVV10": 5.2, "HSE06-D3(BJ)": 5.86}, "dipole_e_Å": 0.79, "other_bonds_since_the_reactants": "N109–H124 formed"}, {"state": "intermediate 1", "is": "a minimum", "energy_eV": -0.97, "lengths_Å": {"Si81–F121": 3.25, "F123–H122": 1.37, "O78–H124": 2.99, "F121–H122": 1.01, "F123–H124": 1.42, "Si81–O78": 1.6}, "other_bonds_since_the_reactants": "N109–H124 formed"}, {"state": "intermediate 2", "is": "a minimum", "energy_eV": -0.83, "lengths_Å": {"Si81–F121": 3.26, "F123–H122": 1.01, "O78–H124": 3.63, "F121–H122": 1.34, "F123–H124": 4.53, "Si81–O78": 1.6}, "other_bonds_since_the_reactants": "N109–H124 formed"}, {"state": "saddle 2", "is": "a saddle", "energy_eV": -0.81, "lengths_Å": {"Si81–F121": 3.17, "F123–H122": 0.99, "O78–H124": 3.63, "F121–H122": 1.38, "F123–H124": 4.86, "Si81–O78": 1.6}, "angles_deg": {"H122–F121–Si81": 96, "O78–Si81–F121": 65, "F121–H122–F123": 170, "H124–F123–H122": 77, "F123–H124–O78": 62, "Si81–O78–H124": 91}, "stiff_vibrations_per_cm": [1482, 1618, 1658, 2672, 2763, 2854, 3012, 3484], "bonded_neighbours_Å": {"O78": "Si81 1.60, Si54 1.62", "Si81": "F119 1.57, F118 1.59, O85 1.59, O78 1.60", "F121": "none", "H122": "F123 0.99", "F123": "H122 0.99", "H124": "N109 1.02"}, "bader_charges_e": {"O78": -1.63, "Si81": 3.27, "F121": -0.81, "H122": 0.78, "F123": -0.84, "H124": 0.48}, "hirshfeld_charges_e": {"O78": -0.29, "Si81": 0.61, "F121": -0.23, "H122": 0.1, "F123": -0.28, "H124": 0.17}, "gap_eV": {"r²SCAN+rVV10": 5.34, "HSE06-D3(BJ)": 6.04}, "dipole_e_Å": 0.69, "other_bonds_since_the_reactants": "N109–H124 formed"}, {"state": "intermediate 3", "is": "a minimum", "energy_eV": -0.91, "lengths_Å": {"Si81–F121": 3.17, "F123–H122": 0.97, "O78–H124": 3.66, "F121–H122": 1.46, "F123–H124": 5.4, "Si81–O78": 1.6}, "other_bonds_since_the_reactants": "Si74–F121 and N109–H124 formed"}, {"state": "saddle 3", "is": "a saddle", "energy_eV": -0.53, "lengths_Å": {"Si81–F121": 2.39, "F123–H122": 0.98, "O78–H124": 3.84, "F121–H122": 1.41, "F123–H124": 5.36, "Si81–O78": 1.62}, "angles_deg": {"H122–F121–Si81": 121, "O78–Si81–F121": 75, "F121–H122–F123": 171, "H124–F123–H122": 60, "F123–H124–O78": 60, "Si81–O78–H124": 95}, "stiff_vibrations_per_cm": [1479, 1609, 1656, 2759, 2811, 2911, 3211, 3488], "bonded_neighbours_Å": {"O78": "Si54 1.60, Si81 1.62", "Si81": "F119 1.59, F118 1.59, O85 1.62, O78 1.62", "F121": "none", "H122": "F123 0.98", "F123": "H122 0.98", "H124": "N109 1.02"}, "bader_charges_e": {"O78": -1.62, "Si81": 3.27, "F121": -0.81, "H122": 0.77, "F123": -0.83, "H124": 0.51}, "hirshfeld_charges_e": {"O78": -0.3, "Si81": 0.59, "F121": -0.22, "H122": 0.1, "F123": -0.27, "H124": 0.17}, "gap_eV": {"r²SCAN+rVV10": 5.35, "HSE06-D3(BJ)": 6.05}, "dipole_e_Å": 0.7, "other_bonds_since_the_reactants": "N109–H124 formed"}, {"state": "intermediate 4", "is": "a minimum", "energy_eV": -0.84, "lengths_Å": {"Si81–F121": 1.74, "F123–H122": 0.95, "O78–H124": 3.8, "F121–H122": 1.57, "F123–H124": 5.3, "Si81–O78": 1.71}, "other_bonds_since_the_reactants": "N109–H124 formed"}, {"state": "intermediate 5", "is": "a minimum", "energy_eV": -1.13, "lengths_Å": {"Si81–F121": 1.66, "F123–H122": 0.96, "O78–H124": 3.49, "F121–H122": 2.5, "F123–H124": 6.67, "Si81–O78": 1.72}, "stiff_vibrations_per_cm": [1447, 1602, 1660, 2861, 3124, 3210, 3470, 3598], "bonded_neighbours_Å": {"O78": "Si54 1.58, Si81 1.72", "Si81": "F118 1.62, F121 1.66, F119 1.72, O85 1.63, O78 1.72", "F121": "Si81 1.66", "H122": "F123 0.96", "F123": "H122 0.96", "H124": "N109 1.02"}, "bader_charges_e": {"O78": -1.62, "Si81": 3.3, "F121": -0.86, "H122": 0.8, "F123": -0.84, "H124": 0.5}, "hirshfeld_charges_e": {"O78": -0.33, "Si81": 0.55, "F121": -0.17, "H122": 0.13, "F123": -0.21, "H124": 0.17}, "gap_eV": {"r²SCAN+rVV10": 5.11, "HSE06-D3(BJ)": 5.76}, "dipole_e_Å": 0.83, "other_bonds_since_the_reactants": "N109–H124 formed"}, {"state": "saddle 4", "is": "a saddle", "energy_eV": -0.39, "lengths_Å": {"Si81–F121": 1.62, "F123–H122": 0.96, "O78–H124": 1.15, "F121–H122": 2.62, "F123–H124": 5.78, "Si81–O78": 1.93}, "angles_deg": {"H122–F121–Si81": 81, "O78–Si81–F121": 85, "F121–H122–F123": 120, "H124–F123–H122": 34, "F123–H124–O78": 65, "Si81–O78–H124": 103}, "imaginary_wavenumber_per_cm": 475, "stiff_vibrations_per_cm": [1333, 1587, 1688, 3368, 3422, 3564, 3622], "bonded_neighbours_Å": {"O78": "H124 1.15, Si54 1.67, Si81 1.93", "Si81": "O85 1.60, O78 1.93, F118 1.60, F121 1.62, F119 1.68", "F121": "Si81 1.62", "H122": "F123 0.96", "F123": "H122 0.96", "H124": "O78 1.15"}, "hirshfeld_charges_e": {"O78": -0.24, "Si81": 0.58, "F121": -0.17, "H122": 0.13, "F123": -0.2, "H124": 0.09}, "gap_eV": {"r²SCAN+rVV10": 5.37, "HSE06-D3(BJ)": 6.1}, "dipole_e_Å": 0.68}, {"state": "the path's end", "is": "a minimum", "energy_eV": -0.49, "lengths_Å": {"Si81–F121": 1.57, "F123–H122": 0.94, "O78–H124": 0.98, "F121–H122": 2.76, "F123–H124": 6.07, "Si81–O78": 2.77}, "stiff_vibrations_per_cm": [1579, 3402, 3494, 3602, 3689, 3755], "bonded_neighbours_Å": {"O78": "H124 0.98, Si54 1.64", "Si81": "O85 1.56, F118 1.57, F121 1.57, F119 1.61", "F121": "Si81 1.57", "H122": "F123 0.94", "F123": "H122 0.94", "H124": "O78 0.98"}, "bader_charges_e": {"O78": -1.46, "Si81": 3.28, "F121": -0.84, "H122": 0.79, "F123": -0.8, "H124": 0.64}, "hirshfeld_charges_e": {"O78": -0.28, "Si81": 0.64, "F121": -0.15, "H122": 0.15, "F123": -0.19, "H124": 0.11}, "gap_eV": {"r²SCAN+rVV10": 5.27, "HSE06-D3(BJ)": 5.95}, "dipole_e_Å": 0.94}, {"state": "the surface after the step", "is": "a minimum", "lengths_Å": {"Si81–F121": 1.57, "O78–H124": 0.98, "Si81–O78": 3.02}, "stiff_vibrations_per_cm": [1579, 3477, 3495, 3602, 3710], "bonded_neighbours_Å": {"O78": "H124 0.98, Si54 1.64", "Si81": "O85 1.57, F121 1.57, F118 1.58, F119 1.58", "F121": "Si81 1.57", "H124": "O78 0.98"}, "bader_charges_e": {"O78": -1.49, "Si81": 3.28, "F121": -0.84, "H124": 0.66}, "hirshfeld_charges_e": {"O78": -0.28, "Si81": 0.64, "F121": -0.16, "H124": 0.12}, "gap_eV": {"r²SCAN+rVV10": 5.23, "HSE06-D3(BJ)": 5.86}, "band_edges_from_the_vacuum_eV": {"r²SCAN+rVV10": {"highest_filled": -5.94, "lowest_empty": -0.72}, "HSE06-D3(BJ)": {"highest_filled": -6.72, "lowest_empty": -0.86}}, "dipole_e_Å": 1.12}, {"state": "the leaving gas", "is": "a molecule of HF", "lengths_Å": {"F123–H122": 0.92}, "stiff_vibrations_per_cm": [4054], "bonded_neighbours_Å": {"H122": "F123 0.92", "F123": "H122 0.92"}, "bader_charges_e": {"H122": 0.77, "F123": -0.77}, "hirshfeld_charges_e": {"H122": 0.22, "F123": -0.22}, "homo_lumo_gap_eV": {"r²SCAN+rVV10": 9.71, "HSE06-D3(BJ)": 10.73}}]}, "structures": {"about": "Positions in Å of the reacting groups and the atoms that hold them, with the vacuum along +z. The minima and saddles are r²SCAN+rVV10's. The slab is periodic in its plane, so two bonded atoms may be printed a cell apart.", "the path's start": "Si54 4.72 0.44 11.38; O78 5.93 0.72 12.41; Si81 7.10 0.65 13.48; O85 8.58 0.66 12.87; N109 3.14 2.12 14.34; F118 7.00 1.90 14.45; F119 7.04 -0.64 14.40; F121 5.82 -2.60 15.57; H122 6.09 -1.76 15.27; F123 4.74 0.39 15.16; H124 4.09 1.10 14.82", "saddle 1": "Si54 4.76 0.41 11.41; O78 5.96 0.73 12.44; Si81 7.14 0.84 13.52; O85 8.60 0.86 12.91; N109 3.20 2.02 14.31; F118 6.92 2.17 14.36; F119 7.19 -0.31 14.60; F121 5.52 -2.15 14.30; H122 5.39 -1.26 14.62; F123 4.62 0.16 14.99; H124 3.97 1.01 14.64", "saddle 2": "Si54 4.70 0.39 11.30; O78 5.73 0.75 12.50; Si81 6.93 0.88 13.55; O85 8.39 0.86 12.91; N109 2.93 1.74 14.08; F118 6.73 2.26 14.32; F119 6.89 -0.16 14.71; F121 5.56 -1.98 13.45; H122 5.49 -2.16 14.81; F123 5.27 -2.32 15.77; H124 3.37 2.08 14.93", "saddle 3": "Si54 4.73 0.36 11.29; O78 5.87 0.59 12.40; Si81 7.02 0.26 13.49; O85 8.31 1.08 12.94; N109 2.94 1.76 14.11; F118 6.46 0.99 14.79; F119 7.77 -1.00 14.11; F121 5.55 -1.62 13.56; H122 5.45 -2.43 14.71; F123 5.24 -2.94 15.52; H124 3.42 2.07 14.96", "saddle 4": "Si54 4.65 0.41 11.31; O78 5.57 0.70 12.66; Si81 7.05 0.23 13.81; O85 8.13 0.66 12.70; N109 3.62 1.67 14.01; F118 6.51 1.38 14.77; F119 8.20 -0.29 14.92; F121 6.26 -1.17 14.00; H122 8.43 -1.75 15.36; F123 8.57 -2.65 15.66; H124 4.79 1.09 13.40", "the path's end": "Si54 4.55 0.41 11.28; O78 5.59 0.54 12.55; Si81 7.79 0.20 14.18; O85 8.51 0.53 12.83; N109 3.44 1.80 14.14; F118 6.99 1.39 14.81; F119 8.92 -0.12 15.29; F121 6.92 -1.11 14.26; H122 9.06 -1.71 15.91; F123 9.10 -2.59 16.20; H124 5.10 0.94 13.31"}, "notes_on_the_results": {"doubts": ["Its top sheet keeps the crystal's tilts. In r²SCAN+rVV10 another pattern of tilts is lower, by 9 meV for each NH₂."]}, "run_times": ["search for the lowest product with the learned potential PET-MAD and D3(BJ), 3 runs (120 to 124 atoms): 547 to 725 s each on 16 vCPUs (AMD EPYC).", "relaxations with the learned potential PET-MAD and D3(BJ) (120 atoms): 825 s on 8 vCPUs (AMD EPYC).", "search for the step's paths with the learned potential PET-MAD and D3(BJ) (124 atoms): 5,180 s on 16 vCPUs (Intel Xeon).", "starts for a second search with the learned potential PET-MAD and D3(BJ) (124 atoms): 620 s on 8 vCPUs (AMD EPYC).", "searches for saddles and their ends with a learned potential, and not DFT (124 atoms): 89 s on one shared H100.", "single points on a second search's paths with the learned potential PET-MAD and D3(BJ) (124 atoms): 154 s on 4 vCPUs (Intel Xeon).", "first guesses at the step's saddles with the learned potential PET-MAD and D3(BJ) (122 atoms): 376 s on 16 vCPUs (Intel Xeon).", "relaxations with a learned potential, and not DFT (122 atoms): 90 s on one shared H100.", "checks of the proposed structures with the learned potential PET-MAD and D3(BJ) (122 atoms): 33 s on 8 vCPUs (AMD EPYC).", "search for adsorbed complexes with the learned potential PET-MAD and D3(BJ), 6 runs (124 atoms): 598 to 948 s each on 16 vCPUs (AMD EPYC, Intel Xeon).", "single points of a molecule or a capped cluster in HSE06-D3(BJ), ωB97M-V, r²SCAN+rVV10, in a triple-zeta basis, in PySCF (2 atoms): 10 s on 8 vCPUs (AMD EPYC).", "CCSD(T) of a molecule or a capped cluster in a triple-zeta basis, with MP2 in a quadruple-zeta one, in PySCF (2 atoms): 10 s on 8 vCPUs (AMD EPYC)."]}